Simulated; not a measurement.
{"formula": "Ba6Y2Ga4O15", "space_group": "P2/c", "property": "Bader charges", "method": {"name": "r²SCAN, with Bader's analysis of the density", "program": "our DFT code", "known_error": "In our tests on over 100 crystals, our DFT code's and VASP's mean charges of an element differed by 0.01 e in the median, and by about 0.3 e at most, in perchlorates, where our DFT code's match a calculation with all the electrons."}, "notes": ["A Bader charge is not an oxidation state: in a salt it's usually smaller, and in an alloy it also counts how the atoms share the space.", "Our own script averages the atoms' charges, and gives any maximum of the density on a bond between two like atoms of a non-metal or metalloid to those atoms.", "The remaining notes are on the crystal's structure and ground state.", "The gap in r²SCAN is typically 20 to 30% too narrow, by our tests."], "values": {"mean_charges_e": {"Ba": 1.57, "Y": 2.21, "Ga": 1.85, "O": -1.42}, "mean_basin_volumes_Å3": {"Ba": 23.9, "Y": 12.1, "Ga": 9.1, "O": 15.7}}, "structure": {"cell": {"a": 7.956, "b": 5.973, "c": 18.48, "beta": 91.27}, "sites": [["Ba", "2e", 0, 0.2212, 0.25], ["Ba", "2f", 0.5, 0.1719, 0.25], ["Ba", "4g", 0.0268, 0.2508, 0.5904], ["Ba", "4g", 0.5005, 0.2546, 0.9209], ["Y", "4g", 0.2466, 0.2482, 0.4103], ["Ga", "4g", 0.2296, 0.2737, 0.7665], ["Ga", "4g", 0.2452, 0.2454, 0.0582], ["O", "2e", 0, 0.6976, 0.25], ["O", "4g", 0.048, 0.2666, 0.1092], ["O", "4g", 0.2325, 0.014, 0.5029], ["O", "4g", 0.2322, 0.4824, 0.9917], ["O", "4g", 0.2478, 0.0507, 0.8368], ["O", "4g", 0.2771, 0.457, 0.3094], ["O", "4g", 0.3113, 0.1675, 0.6828], ["O", "4g", 0.4671, 0.2556, 0.0903]], "relaxed_in": "r²SCAN", "starting_structure": "a calculated one from the Materials Project"}, "ground_state": {"method": "r²SCAN", "program": "our DFT code", "energy_above_hull_meV_per_atom": 0, "magnetic_order": "none"}, "run_times": {"this_property": ["Our DFT code, r²SCAN single point with Bader charges (54 atoms, 50 k-points): 46 s on 16 vCPUs (AMD EPYC)."]}}